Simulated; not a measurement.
{"formula": "K3LuSi2O7", "space_group": "P6_3/mmc", "property": "infrared spectrum", "method": {"name": "r²SCAN, from the harmonic vibrations at Γ and the Born charges", "program": "dft", "known_error": "In our tests of r²SCAN on 200 measured infrared and Raman lines of 41 crystals, half of the frequencies were within 1.6% and nine in ten within 7%, soft ones worst, but no intensity was compared with a measurement."}, "notes": ["Only a few kinds of bond are examined in naming a mode's motion, so it may also stretch others.", "The lines are at their harmonic, transverse frequencies, and a negative one is imaginary. Stability away from Γ wasn't calculated. Intensities are areas, averaged over directions and for a mole of the formula as it's written. A relative one has the largest as 100, and is null where symmetry forbids the line. Brackets give the direction of the field that is absorbed. Only the main shares of the kinetic energy are given.", "The remaining notes are on the crystal's structure and ground state.", "The gap in r²SCAN is typically 20 to 30% too narrow, by our tests."], "values": {"infrared_active_lines": 13, "strongest_line_cm-1": null, "as_calculated_for_the_unstable_structure": {"strongest_line_cm-1": 929, "its_intensity_km_per_mol": 4070, "total_intensity_km_per_mol": 8586, "highest_polar_longitudinal_frequency_cm-1": 1102, "lines": [{"frequency_cm-1": -34, "symmetry": "E2g", "relative_intensity": null, "raman_active": true, "kinetic_energy": "O 64%, K 34%", "motion": "bends Si₂O₇ groups"}, {"frequency_cm-1": 56, "symmetry": "E2u", "relative_intensity": null, "raman_active": false, "kinetic_energy": "Lu 49%, K 21%, O 21%"}, {"frequency_cm-1": 87, "symmetry": "E1u (⊥ c)", "relative_intensity": 0, "raman_active": false, "kinetic_energy": "K 64%, O 30%"}, {"frequency_cm-1": 104, "symmetry": "E1g", "relative_intensity": null, "raman_active": true, "kinetic_energy": "O 56%, K 32%", "motion": "turns Si₂O₇ groups"}, {"frequency_cm-1": 111, "symmetry": "A2g", "relative_intensity": null, "raman_active": false, "kinetic_energy": "O 100%", "motion": "turns Si₂O₇ groups"}, {"frequency_cm-1": 112, "symmetry": "B2g", "relative_intensity": null, "raman_active": false, "kinetic_energy": "O 100%", "motion": "bends Si₂O₇ groups"}, {"frequency_cm-1": 118, "symmetry": "B1g", "relative_intensity": null, "raman_active": false, "kinetic_energy": "K 98%"}, {"frequency_cm-1": 119, "symmetry": "A2u (∥ c)", "relative_intensity": 0, "raman_active": false, "kinetic_energy": "K 79%, Lu 20%"}, {"frequency_cm-1": 127, "symmetry": "E2g", "relative_intensity": null, "raman_active": true, "kinetic_energy": "K 66%, O 34%"}, {"frequency_cm-1": 128, "symmetry": "B2u", "relative_intensity": null, "raman_active": false, "kinetic_energy": "K 94%"}, {"frequency_cm-1": 129, "symmetry": "A1g", "relative_intensity": null, "raman_active": true, "kinetic_energy": "K 99%"}, {"frequency_cm-1": 139, "symmetry": "B2u", "relative_intensity": null, "raman_active": false, "kinetic_energy": "Lu 85%"}, {"frequency_cm-1": 142, "symmetry": "E2g", "relative_intensity": null, "raman_active": true, "kinetic_energy": "K 78%, O 17%"}, {"frequency_cm-1": 145, "symmetry": "E1u (⊥ c)", "relative_intensity": 1, "raman_active": false, "kinetic_energy": "O 66%, K 24%", "motion": "bends Si₂O₇ groups"}, {"frequency_cm-1": 156, "symmetry": "E2u", "relative_intensity": null, "raman_active": false, "kinetic_energy": "K 79%"}, {"frequency_cm-1": 157, "symmetry": "E1u (⊥ c)", "relative_intensity": 4, "raman_active": false, "kinetic_energy": "K 81%"}, {"frequency_cm-1": 158, "symmetry": "B1u", "relative_intensity": null, "raman_active": false, "kinetic_energy": "O 100%", "motion": "turns Si₂O₇ groups"}, {"frequency_cm-1": 158, "symmetry": "A1u", "relative_intensity": null, "raman_active": false, "kinetic_energy": "O 100%", "motion": "bends Si₂O₇ groups"}, {"frequency_cm-1": 163, "symmetry": "E1g", "relative_intensity": null, "raman_active": true, "kinetic_energy": "K 68%, O 29%"}, {"frequency_cm-1": 176, "symmetry": "B1g", "relative_intensity": null, "raman_active": false, "kinetic_energy": "K 91%"}, {"frequency_cm-1": 181, "symmetry": "A2u (∥ c)", "relative_intensity": 5, "raman_active": false, "kinetic_energy": "K 81%"}, {"frequency_cm-1": 184, "symmetry": "E2g", "relative_intensity": null, "raman_active": true, "kinetic_energy": "O 60%, K 21%, Si 19%", "motion": "shifts Si₂O₇ groups"}, {"frequency_cm-1": 191, "symmetry": "E2u", "relative_intensity": null, "raman_active": false, "kinetic_energy": "O 59%, Lu 33%", "motion": "turns Si₂O₇ groups"}, {"frequency_cm-1": 199, "symmetry": "E1u (⊥ c)", "relative_intensity": 24, "raman_active": false, "kinetic_energy": "O 50%, Lu 35%"}, {"frequency_cm-1": 233, "symmetry": "A2u (∥ c)", "relative_intensity": 8, "raman_active": false, "kinetic_energy": "Lu 41%, O 34%"}, {"frequency_cm-1": 249, "symmetry": "B1g", "relative_intensity": null, "raman_active": false, "kinetic_energy": "O 48%, Si 42%", "motion": "shifts Si₂O₇ groups"}, {"frequency_cm-1": 311, "symmetry": "E2u", "relative_intensity": null, "raman_active": false, "kinetic_energy": "O 96%", "motion": "bends Si₂O₇ groups"}, {"frequency_cm-1": 342, "symmetry": "E1g", "relative_intensity": null, "raman_active": true, "kinetic_energy": "O 93%", "motion": "bends Si₂O₇ groups"}, {"frequency_cm-1": 351, "symmetry": "E1u (⊥ c)", "relative_intensity": 3, "raman_active": false, "kinetic_energy": "O 99%", "motion": "bends Si₂O₇ groups"}, {"frequency_cm-1": 372, "symmetry": "A1g", "relative_intensity": null, "raman_active": true, "kinetic_energy": "O 86%", "motion": "bends Si₂O₇ groups"}, {"frequency_cm-1": 376, "symmetry": "E2g", "relative_intensity": null, "raman_active": true, "kinetic_energy": "O 100%", "motion": "bends Si₂O₇ groups"}, {"frequency_cm-1": 388, "symmetry": "B2u", "relative_intensity": null, "raman_active": false, "kinetic_energy": "O 74%", "motion": "bends Si₂O₇ groups"}, {"frequency_cm-1": 457, "symmetry": "A2u (∥ c)", "relative_intensity": 16, "raman_active": false, "kinetic_energy": "O 53%, Si 47%", "motion": "bends Si₂O₇ groups"}, {"frequency_cm-1": 484, "symmetry": "E2u", "relative_intensity": null, "raman_active": false, "kinetic_energy": "O 61%, Si 37%", "motion": "bends Si₂O₇ groups"}, {"frequency_cm-1": 490, "symmetry": "E1g", "relative_intensity": null, "raman_active": true, "kinetic_energy": "O 62%, Si 38%", "motion": "bends Si₂O₇ groups"}, {"frequency_cm-1": 510, "symmetry": "E1u (⊥ c)", "relative_intensity": 4, "raman_active": false, "kinetic_energy": "O 67%, Si 31%", "motion": "bends Si₂O₇ groups"}, {"frequency_cm-1": 513, "symmetry": "E2g", "relative_intensity": null, "raman_active": true, "kinetic_energy": "O 67%, Si 33%", "motion": "bends Si₂O₇ groups"}, {"frequency_cm-1": 514, "symmetry": "B1g", "relative_intensity": null, "raman_active": false, "kinetic_energy": "O 72%, Si 27%", "motion": "bends Si₂O₇ groups"}, {"frequency_cm-1": 641, "symmetry": "B2u", "relative_intensity": null, "raman_active": false, "kinetic_energy": "Si 63%, O 37%", "motion": "stretches Si–O symmetrically"}, {"frequency_cm-1": 648, "symmetry": "A1g", "relative_intensity": null, "raman_active": true, "kinetic_energy": "Si 67%, O 32%", "motion": "stretches Si–O symmetrically"}, {"frequency_cm-1": 878, "symmetry": "A2u (∥ c)", "relative_intensity": 25, "raman_active": false, "kinetic_energy": "O 88%", "motion": "stretches Si–O symmetrically"}, {"frequency_cm-1": 928, "symmetry": "E2u", "relative_intensity": null, "raman_active": false, "kinetic_energy": "O 57%, Si 43%", "motion": "stretches Si–O antisymmetrically"}, {"frequency_cm-1": 929, "symmetry": "E1u (⊥ c)", "relative_intensity": 100, "raman_active": false, "kinetic_energy": "O 57%, Si 43%", "motion": "stretches Si–O antisymmetrically"}, {"frequency_cm-1": 935, "symmetry": "E1g", "relative_intensity": null, "raman_active": true, "kinetic_energy": "O 59%, Si 41%", "motion": "stretches Si–O antisymmetrically"}, {"frequency_cm-1": 936, "symmetry": "E2g", "relative_intensity": null, "raman_active": true, "kinetic_energy": "O 59%, Si 41%", "motion": "stretches Si–O antisymmetrically"}, {"frequency_cm-1": 942, "symmetry": "B1g", "relative_intensity": null, "raman_active": false, "kinetic_energy": "O 95%", "motion": "stretches Si–O symmetrically"}, {"frequency_cm-1": 961, "symmetry": "B2u", "relative_intensity": null, "raman_active": false, "kinetic_energy": "O 78%, Si 22%", "motion": "stretches Si–O symmetrically"}, {"frequency_cm-1": 975, "symmetry": "A1g", "relative_intensity": null, "raman_active": true, "kinetic_energy": "O 81%, Si 19%", "motion": "stretches Si–O symmetrically"}, {"frequency_cm-1": 1045, "symmetry": "A2u (∥ c)", "relative_intensity": 21, "raman_active": false, "kinetic_energy": "O 87%", "motion": "stretches Si–O antisymmetrically"}, {"frequency_cm-1": 1102, "symmetry": "B1g", "relative_intensity": null, "raman_active": false, "kinetic_energy": "O 78%, Si 22%", "motion": "stretches Si–O antisymmetrically"}]}}, "structure": {"cell": {"a": 5.723, "c": 13.979}, "sites": [["K", "2b", 0, 0, 0.25], ["K", "4f", "1/3", "2/3", 0.5892], ["Lu", "2a", 0, 0, 0], ["Si", "4f", "1/3", "2/3", 0.1318], ["O", "2c", "1/3", "2/3", 0.25], ["O", "12k", 0.1781, 0.3562, 0.0952]], "relaxed_in": "r²SCAN", "starting_structure": "a measured one from the Crystallography Open Database"}, "ground_state": {"method": "r²SCAN", "program": "dft", "energy_above_hull_meV_per_atom": 0, "magnetic_order": "none"}, "notes_on_the_results": {"notes": ["By symmetry, the optical modes are 4A1g + 5E1g + 7E2g, seen in Raman spectra alone; 6A2u + 7E1u, seen in infrared spectra alone; and A1u + A2g + 6B1g + B1u + B2g + 5B2u + 6E2u, seen in neither.", "No line or strength counts as a value, since the structure is unstable.", "The Born charges, as means over directions and each element's atoms, are 1.15 for K, 3.81 for Lu, 3.24 for Si and −1.96 for O. A line's dipole needn't follow from the mean Born charges, since their principal values run from 0.93 to 1.46 for K and from −3.73 to −1.17 for O.", "An imaginary frequency means that in r²SCAN the crystal would distort along that vibration. Moving the atoms along the vibration at 34i cm⁻¹ would lower the space group to Cmcm, or further, depending on how its components are combined."]}, "run_times": {"this_property": ["r²SCAN DFPT Γ-point phonons, permittivity and Born charges with their ground state (26 atoms, 32 k-points, further k-points of its own for the field's response): 54 s on 16 vCPUs (AMD EPYC)."]}}